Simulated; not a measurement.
{"formula": "C10H12N2O", "space_group": "P-1", "property": "spin–orbit splittings at the band edges", "method": {"name": "r²SCAN with spin–orbit coupling", "program": "dft", "known_error": "In our tests on 11 semiconductors with no atom heavier than tellurium, r²SCAN's split-off energies were typically 5% under the measured ones (in Carrier and Wei, arXiv:cond-mat/0403409), while its gaps are usually too narrow, and its spin splittings have had only one test against measurement (Sakano et al., arXiv:1205.3005)."}, "notes": ["The bands, and so the gap, were made self-consistent with spin–orbit coupling, with no atom moved.", "The crystal has an inversion, which with time reversal keeps every level twofold, so no band's spins are split.", "Coordinates of k are in the reciprocal axes of the conventional cell.", "The remaining notes are on the crystal's structure and ground state.", "In a crystal of molecules, the gap in r²SCAN+rVV10 was typically 35 to 45% narrower than by G₀W₀ in our tests."], "structure": {"cell": {"a": 5.235, "b": 8.08, "c": 10.916, "alpha": 106.7, "beta": 95.05, "gamma": 89.82}, "sites": [["C", "2i", 0.0504, 0.1249, 0.2097], ["C", "2i", 0.0628, 0.198, 0.3424], ["C", "2i", 0.1201, 0.8481, 0.5875], ["C", "2i", 0.1407, 0.9955, 0.8527], ["C", "2i", 0.2257, 0.5406, 0.8644], ["C", "2i", 0.3141, 0.967, 0.6504], ["C", "2i", 0.3256, 0.0434, 0.7834], ["C", "2i", 0.368, 0.4401, 0.6421], ["C", "2i", 0.4228, 0.5598, 0.7772], ["C", "2i", 0.4705, 0.8311, 0.1548], ["H", "2i", 0.1112, 0.7915, 0.4842], ["H", "2i", 0.192, 0.1627, 0.1555], ["H", "2i", 0.1317, 0.6178, 0.0516], ["H", "2i", 0.1517, 0.0536, 0.9555], ["H", "2i", 0.2148, 0.2908, 0.3903], ["H", "2i", 0.1949, 0.478, 0.5946], ["H", "2i", 0.3281, 0.8057, 0.2152], ["H", "2i", 0.338, 0.3069, 0.6428], ["H", "2i", 0.388, 0.4628, 0.18], ["H", "2i", 0.4602, 0.0019, 0.5971], ["H", "2i", 0.4285, 0.6953, 0.7774], ["H", "2i", 0.4718, 0.5556, 0.4145], ["O", "2i", 0.0407, 0.4379, 0.8281], ["N", "2i", 0.2556, 0.6396, 0.9886], ["N", "2i", 0.457, 0.7524, 0.0338]], "relaxed_in": "r²SCAN+rVV10", "starting_structure": "a measured one from the Crystallography Open Database"}, "values": {"r²SCAN_gap_without_the_coupling_eV": 2.9, "r²SCAN_gap_with_the_coupling_eV": 2.9, "valence_top_at": "zone-boundary point k = (0.5, 0, −0.5)", "conduction_bottom_at": "Γ", "valence_spin_splitting_meV": 0, "valence_spin_splitting_coefficient_α_eV_Å": 0, "conduction_spin_splitting_meV": 0, "conduction_spin_splitting_coefficient_α_eV_Å": 0}, "ground_state": {"method": "r²SCAN+rVV10", "program": "dft", "energy_above_hull_meV_per_atom": 183, "magnetic_order": "none"}, "notes_on_the_results": {"notes": ["Without the coupling, neither edge is a threefold level that lies clear of the other bands, so no split-off energy is given.", "The remaining notes are on the crystal's structure and ground state.", "Its volume ends 11% smaller and its cell's b ends 9% shorter than in the measured structure from which it began. The calculation leaves out thermal and zero-point expansion."]}, "run_times": {"this_property": ["r²SCAN single point, 2 runs (50 atoms): 10 s (24 k-points) and 23 s (96 k-points) on 16 vCPUs (Intel Xeon).", "r²SCAN single point with band energies, 3 runs (50 atoms, 24 k-points): from 10 s (bands at 15 k-points) to 29 s (bands at 113 k-points) on 16 vCPUs (Intel Xeon), summing to 57 s.", "r²SCAN+SOC single point with band energies (50 atoms, 24 k-points, with a search for the band edges over many further k-points): 25 s on 16 vCPUs (Intel Xeon).", "Together these used 31 vCPU-minutes."]}}